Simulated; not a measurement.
{"formula": "SbSeI", "space_group": "Pnma", "property": "band gap under pressure", "method": {"name": "r²SCAN+rVV10, from cells of slightly less and more volume with the shape and atoms relaxed, at 0 K", "program": "dft", "known_error": "In our tests of r²SCAN on nine mostly stiff crystals without moments, the gap's dE/d ln V was on average 1.0 eV from the measured one and its dE/dP 7 meV per GPa, though a soft crystal's error per GPa can be many times that."}, "notes": ["Its molecules, chains or layers are only weakly bound to one another, so the modulus, and any slope per GPa, is rough.", "The slopes leave out spin–orbit coupling, which can change them.", "The remaining notes are on the crystal's structure and ground state.", "The gap in r²SCAN+rVV10 is typically 20 to 30% too narrow, by our tests.", "With spin–orbit coupling a gap in r²SCAN+rVV10 is usually too narrow, so it needn't be nearer the real one than the gap without."], "caution": "Some of these results are doubtful; see the notes after them.", "values": {"gap_slope_with_pressure_meV_per_GPa": -24.9, "gap_slope_with_log_volume_eV": 0.5, "least_direct_gap_slope_with_log_volume_eV": 0.31, "hydrostatic_bulk_modulus_GPa": 20.0}, "structure": {"cell": {"a": 8.833, "b": 4.14, "c": 10.506}, "sites": [["Sb", "4c", 0.1151, 0.25, 0.1293], ["Se", "4c", 0.3355, 0.25, 0.4539], ["I", "4c", 0.0158, 0.25, 0.6744]], "relaxed_in": "r²SCAN+rVV10", "starting_structure": "a measured one from the Crystallography Open Database"}, "ground_state": {"method": "r²SCAN+rVV10", "program": "dft", "energy_above_hull_meV_per_atom": 0, "band_gap_eV": 1.63, "band_gap_with_spin_orbit_eV": 1.47, "magnetic_order": "none"}, "notes_on_the_results": {"notes": ["With 2% less and more volume (steps of 0.02 in ln V), and the shape and atoms relaxed, the pressure changes by +0.43 and −0.37 GPa, which is a bulk modulus of 20.0 GPa. Each 1% of volume changes a by 0.44%, b by 0.16% and c by 0.41%.", "The r²SCAN+rVV10 gap changes by −9 meV when squeezed and by +11 meV when stretched, so dE/d ln V is 0.50 eV and dE/dP is −24.9 meV per GPa.", "The least direct gap changes by −6 meV when squeezed and by +7 meV when stretched, so its dE/d ln V is 0.31 eV and its dE/dP is −15.5 meV per GPa.", "A slope of under 1 eV in the volume is within the method's error, so even its sign is unsure."]}, "run_times": {"this_property": ["r²SCAN+rVV10 relaxation in a fixed cell, 8 runs (12 atoms, 108 k-points): from 10 s (4 steps) to 23 s (3 steps) on 16 vCPUs, summing to 2.3 min.", "r²SCAN+rVV10 single point with band energies, 3 runs (12 atoms, 36 k-points, bands at 44 k-points): 8 to 11 s each on 16 vCPUs (Intel Xeon), summing to 28 s.", "Together these used 44 vCPU-minutes."]}}